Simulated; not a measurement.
{"formula": "Ag3Mn3TiS8", "space_group": "R-3m", "property": "orbital make-up of the electronic states", "method": {"name": "r²SCAN, with Löwdin's projections of the states", "program": "our DFT code", "known_error": "In our tests on 61 crystals, our DFT code and VASP agreed within 0.05 eV on a centre and 1 point on a share nine times in ten, but another choice of orbitals often changes a share by 10 to 60% of itself, and typically moves a centre by 0.1 eV, or by 0.3 for an early metal's d and 0.7 for a metal's p."}, "notes": ["Our DFT code projects the states on free atoms' orbitals, made orthogonal by Löwdin's method, and our own script averages over energy, so counts and shares are approximate.", "A shell's centre is the mean energy of the middle 80% of its filled states, over all its element's atoms, and its marks are the means around their 10% and 90% points. Its count includes its share of the bonds, so a formally empty shell has one too.", "Energies are from the Fermi level, and states are counted down to −12 eV, or −17 for Ti 3d and S 3p. A shell may have gaps between its marks, so its centre is a mean and needn't be a level. Weight in a distant band can pull a mark far out, and the centre too.", "Densities of states are of both spins, and are converged to about 5%, except beside narrow peaks and in dips. Those at the Fermi level are averaged over about 0.1 eV, so beside a steep edge they take in its tail.", "The rest of the states lies in shells that aren't named, such as most elements' outer s, or in no orbital, as between the atoms. Most metals' empty p shells aren't projected on, so their neighbours' counts and shares take in part of that weight.", "The remaining notes are on the crystal's structure and ground state.", "Without a U, r²SCAN can turn an insulating sulfide or selenide with moments into a metal, as r²SCAN did GaV₄S₈ in our tests, though most such metals had no gap in HSE06 either.", "r²SCAN can give a metal moments that are too large, or that the real one lacks, and can choose the wrong order."], "values": {"filled_shells": {"Ag 4d": {"electrons_per_atom": 9.8, "centre_eV": -3.77, "lower_mark_eV": -5.1, "upper_mark_eV": -2.1}, "Mn 3d": {"electrons_per_atom": 5.2, "centre_eV": -3.45, "lower_mark_eV": -5.1, "upper_mark_eV": -1.5}, "Ti 3d": {"electrons_per_atom": 2.5, "centre_eV": -3.44, "lower_mark_eV": null, "upper_mark_eV": -1.0}, "S 3p": {"electrons_per_atom": 4.8, "centre_eV": -3.5, "lower_mark_eV": -5.6, "upper_mark_eV": -1.2}}, "states_at_the_fermi_level_per_eV_per_atom": 0.22, "mean_states_per_eV_per_atom_in_ranges_from_the_fermi_level": {"−1.5 to 0 eV": 0.42, "−0.3 to 0 eV": 0.24, "0 to 0.3 eV": 0.21, "0 to 1.5 eV": 0.44}, "shares_at_the_fermi_level_percent": {"S 3p": 48, "Mn 3d": 21, "Ti 3d": 18, "Ag 4d": 7, "the rest": 6}, "states_at_the_fermi_level_per_eV_per_atom_of_its_element": {"Ag 4d": 0.075, "Mn 3d": 0.24, "Ti 3d": 0.61, "S 3p": 0.2}}, "structure": {"cell": {"a": 7.093, "c": 19.056}, "sites": [["Ag", "9d", 0.5, 0, 0.5], ["Mn", "9e", 0.5, 0, 0], ["Ti", "3a", 0, 0, 0], ["S", "6c", 0, 0, 0.2575], ["S", "18h", 0.1668, 0.8332, 0.5957]], "relaxed_in": "r²SCAN", "starting_structure": "a calculated one from the Alexandria database"}, "ground_state": {"method": "r²SCAN", "program": "our DFT code", "energy_above_hull_meV_per_atom": 23, "magnetic_order": "ferromagnetic"}, "notes_on_the_results": {"notes": ["Part of Ti 3d lies far down, among the s bands, which pull its lower mark down to −8.5 eV, so that isn't given as a value.", "Within 1.5 eV of the Fermi level the density of states, per eV and atom and averaged over about 0.1 eV, is highest (0.88) at +1.05 eV. It stays above half of that from +0.68 to +1.23 eV. Within 1.5 eV of the Fermi level it is lowest (0.20) at +0.10 eV."]}, "run_times": {"this_property": ["Our DFT code, r²SCAN single point with density of states (15 atoms, 6×6×6 k-mesh, 11×11×11 k-mesh for the density of states, spin-polarised): 64 s on 16 vCPUs (AMD EPYC)."]}}